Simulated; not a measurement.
{"formula": "HfPdIn5", "space_group": "P4/mmm", "property": "plasma frequency and Fermi velocity", "method": {"name": "r²SCAN", "program": "The DFT code and BoltzTraP2 26.3.1", "known_error": "In our tests on 28 metals, its plasma frequencies missed the measured ones by 13% in the median and were mostly too high, most of all in the magnets Fe and FeSn, at 1.7 and 2.6 times the measured."}, "notes": ["BoltzTraP2 interpolated the bands from 2145 irreducible k-points. The sums over the Fermi surface are at 300 K, without spin–orbit coupling. The plasma frequency is Drude's, unscreened. All electrons are taken to have one mean free path λ, which isn't calculated. Correlations that make electrons heavier are left out."], "values": {"plasma_frequency_eV": 4.84, "rms_fermi_velocity_1e5_m_per_s": 7.65, "resistivity_times_mean_free_path_1e-16_ohm_m2": 17.2, "lowest_plasma_frequency_eV": 3.68, "highest_plasma_frequency_eV": 5.33, "resistivity_times_mean_free_path_along_best_axis_1e-16_ohm_m2": 14.8, "resistivity_times_mean_free_path_along_worst_axis_1e-16_ohm_m2": 25.6}, "structure": {"cell": {"a": 4.653, "c": 7.142}, "sites": [["Hf", "1a", 0, 0, 0], ["Pd", "1b", 0, 0, 0.5], ["In", "1c", 0.5, 0.5, 0], ["In", "4i", 0, 0.5, 0.2876]], "relaxed_in": "r²SCAN", "starting_structure": "a calculated one from the Alexandria database"}, "ground_state": {"method": "r²SCAN", "program": "dft", "energy_above_hull_meV_per_atom": 89, "magnetic_order": "none"}, "notes_on_the_results": {"notes": ["The plasma frequency is 5.33 eV in the ab plane and 3.68 along c, with a root mean square of 4.84. On their own k-mesh, these sums have 0.34 states per eV and atom at the Fermi level.", "The resistivity times λ is 14.8 × 10⁻¹⁶ Ω m² in the ab plane and 25.6 along c, with a harmonic mean of 17.2."]}, "run_times": {"this_property": ["r²SCAN single point with band energies, 2 runs (7 atoms, 294 k-points): 8 s (bands at 144 k-points) and 14 s (bands at 60 k-points) on 4 vCPUs (AMD EPYC).", "r²SCAN single point with band energies, 7 runs (7 atoms, 294 k-points): from 7 s (bands at 320 k-points) to 31 s (bands at 2,145 k-points) on 16 vCPUs, summing to 1.7 min.", "BoltzTraP2, band interpolation and Boltzmann transport, 5 runs (7 atoms, 5 bands): from 8 s (320 irreducible k-points) to 41 s (2,145 irreducible k-points) on 4 vCPUs (AMD EPYC), summing to 82 s.", "Together these used 34 vCPU-minutes."]}}